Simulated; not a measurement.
{"formula": "Rb2PdPu3O12", "space_group": "C2/m", "property": "magnetic ground state among collinear orders", "method": {"name": "r²SCAN", "program": "dft", "known_error": "On compounds of Ce, Yb and the actinides in our tests, it told rightly whether a magnet has a net moment or is an antiferromagnet in 29 of 41, and gave moments to 30 of 43 that have no magnetic order."}, "notes": ["The moments are spins alone, and a site's is that within a sphere whose radius is about 0.4 of its atom's shortest bond.", "A label such as Pu2 counts that element's sites, in the structure's order.", "The values with spin–orbit coupling rest on a further run, with no atom moved and the spins started along c. All the others leave it out. A small change in an actinide's spin doesn't show that the coupling matters little.", "The polarisation is averaged over about 0.1 eV.", "A partly filled 5f shell has several states in r²SCAN, and a calculation can end in one that is up to 0.1 eV per atom above the lowest, with another gap and another ranking of the magnetic orders. An order of the 5f electrons can distort a crystal far more here than it really does: in our tests it strained a cubic one by 3.5%.", "The moments on plutonium are the spins alone, without the orbital moment, which opposes the spin and is usually as large or larger. The real moments on plutonium, and their order, may be quite different, or they may vanish.", "Without a U, r²SCAN can turn an insulating oxide or halide with moments into a metal.", "r²SCAN can give a metal moments that are too large, or that the real one lacks, and can choose the wrong order."], "caution": "Some of these results are doubtful; see the notes after them.", "values": {"magnetic_order": "ferrimagnetic", "kind_of_order_is_decided_in_this_method": false, "net_moment_μB_per_formula_unit": 4.0, "magnetisation_T": 0.15, "site_moments_μB": {"Pd": 0.33, "Pu2": 2.14, "Pu1": -1.07, "O2": -0.14, "O1": 0.04, "O3": -0.09}, "spin_polarisation_at_fermi_level_percent": 93, "whole_band_gap_of_the_insulating_spin_eV": 1.27, "with_spin_orbit": {"sizes_of_spin_moments_μB": {"Pd": 0.33, "Pu": {"from": 0.99, "to": 1.97}}, "net_spin_moment_μB_per_formula_unit": 3.78}, "without_it_on_the_same_k_points": {"sizes_of_spin_moments_μB": {"Pd": 0.33, "Pu": {"from": 1.07, "to": 2.14}}, "net_spin_moment_μB_per_formula_unit": 4.0}, "list_of_orders": [{"order": "parallel spins", "energy_meV_per_magnetic_atom": 0}, {"order": "spins opposed in 1/6 of the Pd–Pu pairs at 3.69 Å, 1/3 of the Pu–Pu pairs at 3.89 Å and 1/3 at 6.28 Å", "energy_meV_per_magnetic_atom": 31}, {"order": "spins opposed in 2/3 of the Pu–Pu pairs at 3.89 Å and 2/3 at 6.28 Å (no moment on Pd)", "energy_meV_per_magnetic_atom": 35}]}, "structure": {"cell": {"a": 12.491, "b": 7.784, "c": 7.467, "beta": 121.49}, "sites": [["Rb", "4i", 0.359, 0, 0.6119], ["Pd", "2a", 0, 0, 0], ["Pu", "2c", 0, 0, 0.5], ["Pu", "4e", 0.25, 0.25, 0], ["O", "4i", 0.0624, 0, 0.3027], ["O", "4i", 0.3225, 0, 0.0766], ["O", "8j", 0.1256, 0.1923, 0.0651], ["O", "8j", 0.1272, 0.1804, 0.6648]], "relaxed_in": "r²SCAN", "starting_structure": "a calculated one from the Alexandria database"}, "ground_state": {"method": "r²SCAN", "program": "dft", "energy_above_hull_meV_per_atom": 100}, "notes_on_the_results": {"notes": ["By their coarse meshes of k-points, the list's energies can be several meV off.", "The crystal's relaxation began in space group R-3m with 18 atoms in the primitive cell, and didn't keep that symmetry.", "Spins are parallel out to 3.68 Å, and opposed in all of the Pd–Pu1 pairs at 3.73 Å and in none of the Pu2–Pu2 pairs at 3.89 Å. The pairs that O bridges at over 140° are Pd–O–Pu at 3.73 Å (141°), all opposed.", "This is the lowest state found from ten collinear starts. The list's distances and energies, per Pd or Pu atom, are from rougher runs with fewer k-points, on the structure relaxed from parallel spins. The order that ends lowest has 1/3 of Pd–Pu at 3.69 Å, 2/3 of Pu–Pu at 3.89 Å and 2/3 at 6.28 Å opposed. With the two compared states relaxed and with the full k-points, this state lies 34 meV per Pd or Pu atom below parallel spins. The list leaves out further states, from +42 up.", "This order ends lower than any in the list, after a relaxation that strains the crystal by up to 1.3% and shifts atoms by up to 0.14 Å.", "This order drops a symmetry axis through the Pd ions, whose partly filled d level can then take a filling of its orbitals that parallel spins may have missed. So its difference from parallel spins may not be a coupling of the spins, and the order is in doubt.", "It is a half-metal, with its gap in the minority spin. The polarisation's average reaches an edge of that gap, so the polarisation isn't a half-metal's 100% in the other spin, and the crystal may only be near one. r²SCAN puts the filled 5f levels of plutonium too high and the empty ones too low, which can close a gap, and then makes its magnetic order and spin polarisation unreliable."]}}